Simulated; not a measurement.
{"formula": "CdSbP", "space_group": "C2", "property": "self-trapping of a carrier as a small polaron", "of": {"carrier": "hole"}, "method": {"name": "r²SCAN+rVV10 supercell at one k-point, searched from several distortions in PBEsol, with the carrier's self-interaction avoided by taking its energy from an orbital of the distorted, neutral cell and its forces from a run with a twentieth of it", "program": "VASP 6.6.1, with our DFT code for the permittivities", "known_error": "In 34 cases in oxides and halides, of which only three were free holes, it agreed with measurement on whether a carrier traps itself."}, "notes": ["The values leave out spin–orbit coupling."], "caution": "Some of these results are doubtful; see the notes after them.", "structure": {"cell": {"a": 4.75, "b": 11.494, "c": 6.212, "beta": 111.72}, "sites": [["Cd", "2a", 0, 0, 0], ["Cd", "2b", 0, 0.3053, 0.5], ["Sb", "4c", 0.0273, 0.6653, 0.7815], ["P", "4c", 0.1934, 0.358, 0.1681]], "relaxed_in": "r²SCAN+rVV10", "starting_structure": "a calculated one from the Alexandria database"}, "values": {"trapping_energy_eV": 0.0}, "ground_state": {"method": "r²SCAN+rVV10", "program": "our DFT code", "energy_above_hull_meV_per_atom": 64, "magnetic_order": "none"}, "repeats": [{"of": "the study of self-trapping", "report": ["Self-trapping wasn't repeated, since no localised state was found."]}], "notes_on_the_results": {"notes": ["The supercell has 48 atoms, and its images lie 11.5 Å apart. In that cell, at one mean-value k-point, away from Γ, VASP relaxed six starting distortions with PBEsol, in which none bound the hole, and then the likeliest of them with r²SCAN+rVV10. In r²SCAN+rVV10, at that k-point, the undistorted cell's highest filled orbital is 44% on Sb, 36% on P and 20% on Cd, counting only what lies within spheres about the atoms.", "No self-trapped hole was found. From the likeliest starting structure it spread too far to count as localised in both functionals, even when the forces that it exerts on the atoms were artificially increased. So the trapping energy is given as 0. A large polaron, wider than the cell, isn't ruled out.", "A starting distortion around a single atom was calculated for Sb and P, and for no other element. The valence-band top is mixed with Cd's 4d levels, which r²SCAN+rVV10 puts too high. That favours a free hole, so a hole that would trap itself may have been missed.", "The remaining notes are on the crystal's structure and ground state.", "In r²SCAN+rVV10, a gap as narrow as this crystal's is often half the real one, or less."]}, "run_times": {"this_property": ["Our DFT code, r²SCAN single point, 2 runs (6 atoms): 9 s (60 k-points) and 45 s (240 k-points) on 4 vCPUs.", "Our DFT code, r²SCAN single point with band energies, 4 runs (6 atoms, 160 k-points): from 8 s (bands at 20 k-points) to 34 s (bands at 244 k-points) on 4 vCPUs (Intel Xeon), summing to 75 s.", "Our DFT code, r²SCAN DFPT Γ-point phonons, permittivity and Born charges with their ground state (6 atoms, 160 k-points, 1,089-point k-mesh for the density and further k-points of its own for the field's response): 6.4 min on 16 vCPUs (Intel Xeon)."]}}